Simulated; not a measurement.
{"formula": "Mn8Ga4CN3", "space_group": "P-3m1", "property": "magnetic ground state among collinear orders", "method": {"name": "r²SCAN", "program": "dft", "known_error": "On metals of V to Ni other than oxides and halides in our tests, it told rightly whether a magnet has a net moment or is an antiferromagnet in 82 of 96, made strong magnets' net moments 14% too large on average, and gave moments to 13 of 22 that have no magnetic order. Its competing phases and elements may have used any of our builds. Put on one zero, their energies agreed within 0.13 meV per atom in nine of ten, but about one magnetic run in fifty ended in another state."}, "notes": ["The moments are spins alone, and a site's is that within a sphere whose radius is about 0.4 of its atom's shortest bond.", "A label such as Mn1 counts that element's sites, in the structure's order.", "Plain r²SCAN's moments in the antiferromagnetic metals that we tested were about right where the measured ones are large, but 1 to 2 μB too high where those are about 2 μB or less. Plain r²SCAN also gives moments, small or large, to many metals that have no magnetic order.", "r²SCAN's large moments on Mn made several metals' volumes over 5% too large in our tests."], "caution": "Some of these results are doubtful; see the notes after them.", "values": {"magnetic_order": "antiferromagnetic", "kind_of_order_is_decided_in_this_method": true, "net_moment_μB_per_formula_unit": 0.0, "site_moments_μB": {"Mn1": [2.41, -2.41], "Mn2": [2.98, -2.98], "Mn3": [3.03, -3.03], "Mn4": [3.04, -3.04], "Ga1": [0.07, -0.07], "Ga2": [0.06, -0.06]}, "list_of_orders": [{"order": "spins opposed in 2/3 of the Mn1–Mn1 pairs at 2.72 Å, none of the Mn3–Mn3 pairs at 4.04 Å, none of the Mn2–Mn4 pairs at 4.05 Å, none of the Mn3–Mn4 pairs at 4.10 Å and all of the Mn1–Mn2 pairs at 4.11 Å", "energy_meV_per_magnetic_atom": -95}, {"order": "the ground state's order (spins opposed in 1/3 of the Mn1–Mn1 pairs at 2.72 Å, none of the Mn3–Mn3 pairs at 4.04 Å, none of the Mn2–Mn4 pairs at 4.05 Å, none of the Mn3–Mn4 pairs at 4.10 Å and none of the Mn1–Mn2 pairs at 4.11 Å)", "energy_meV_per_magnetic_atom": -93}, {"order": "spins opposed in 2/3 of the Mn1–Mn1 pairs at 2.72 Å, none of the Mn3–Mn3 pairs at 4.04 Å, none of the Mn2–Mn4 pairs at 4.05 Å, none of the Mn3–Mn4 pairs at 4.10 Å and none of the Mn1–Mn2 pairs at 4.11 Å", "energy_meV_per_magnetic_atom": -92}, {"order": "spins opposed in 2/3 of the Mn1–Mn1 pairs at 2.72 Å, all of the Mn3–Mn3 pairs at 4.04 Å, all of the Mn2–Mn4 pairs at 4.05 Å, all of the Mn3–Mn4 pairs at 4.10 Å and all of the Mn1–Mn2 pairs at 4.11 Å", "energy_meV_per_magnetic_atom": -70}, {"order": "parallel spins", "energy_meV_per_magnetic_atom": 0}]}, "structure": {"cell": {"a": 2.915, "c": 25.641}, "sites": [["Mn", "2d", "1/3", "2/3", 0.043], ["Mn", "2d", "1/3", "2/3", 0.2024], ["Mn", "2d", "1/3", "2/3", 0.5446], ["Mn", "2d", "1/3", "2/3", 0.7083], ["Ga", "2d", "1/3", "2/3", 0.3736], ["Ga", "2d", "1/3", "2/3", 0.8785], ["C", "1a", 0, 0, 0], ["N", "1b", 0, 0, 0.5], ["N", "2c", 0, 0, 0.2472]], "relaxed_in": "r²SCAN", "starting_structure": "a calculated one, made by putting other elements into a structure from the Materials Project or the Crystallography Open Database and relaxing it with the learned potential PET-OMat"}, "ground_state": {"method": "r²SCAN", "program": "dft", "energy_above_hull_meV_per_atom": 46}, "notes_on_the_results": {"notes": ["By their coarse meshes of k-points, the list's energies can be several meV off.", "Spins are opposed in 1/3 of the Mn1–Mn1 pairs at 2.77 Å and in 2/3 of the Mn3–Mn3 pairs at 2.84 Å. The pairs that N bridges at over 140° are Mn–N–Mn at 4.07 Å (180°), all parallel.", "This is the lowest state found from 52 collinear starts. The list's distances and energies, per Mn, are from rougher runs with fewer k-points, on the structure relaxed from parallel spins. With the two compared states relaxed and with the full k-points, this state lies 116 meV per Mn below parallel spins. The order that is lowest in the list has no final run to set against this one, so the pattern of the opposed spins is in doubt. The list leaves out further states, from −91 up.", "In its magnetic order, a distortion strains the crystal by up to 1.3% and shifts atoms by up to 0.09 Å, which is averaged out in the structure that is given. Before that averaging, Mn2 has 3 N (1 at 1.98 and 2 at 2.07 Å); Mn4 has 3 N (1 at 1.98 and 2 at 2.06 Å); Mn3 has 3 N (1 at 1.98 and 2 at 2.06 Å)."]}}